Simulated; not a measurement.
{"formula": "Cs3RbAg2F9", "space_group": "P-3m1", "property": "altermagnetism and spin splitting", "method": {"name": "r²SCAN", "program": "dft", "known_error": "Its classing of a given order agreed with a second analysis for all 137 antiferromagnets in our tests, so it is as sure as the calculated order and structure."}, "notes": ["The remaining notes are on the crystal's structure and ground state.", "r²SCAN can choose the wrong magnetic order, or give one to a crystal that really has none."], "caution": "The crystal's structure or ground state is in some doubt; see the notes after the results.", "values": {"is_altermagnet": false, "largest_spin_moment_within_a_sphere_μB": 0.63}, "structure": {"cell": {"a": 6.437, "c": 8.108}, "sites": [["Cs", "1a", 0, 0, 0], ["Cs", "2d", "1/3", "2/3", 0.3345], ["Rb", "1b", 0, 0, 0.5], ["Ag", "2d", "1/3", "2/3", 0.8575], ["F", "3e", 0.5, 0, 0], ["F", "6i", 0.1812, 0.8188, 0.7047]], "relaxed_in": "r²SCAN", "starting_structure": "a calculated one from the Alexandria database"}, "ground_state": {"method": "r²SCAN", "program": "dft", "energy_above_hull_meV_per_atom": 24, "magnetic_order": "antiferromagnetic"}, "notes_on_the_results": {"notes": ["In the calculated order, spins are opposed in 2/3 of the Ag–Ag pairs at 4.38 Å. The real crystal's pattern can be another.", "It isn't an altermagnet, since a translation takes one spin's atoms to the other's, which makes the two spins' bands the same at every k-point. None of the orders that were searched is one.", "The remaining notes are on the crystal's structure and ground state.", "In its magnetic order, a distortion strains the crystal by up to 2.0% and shifts atoms by up to 0.05 Å, which is averaged out in the structure that is given.", "Without a U, the gap in r²SCAN of a compound with moments on an open d shell can be several times too narrow."]}}